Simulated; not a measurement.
{"formula": "LaNiZn", "space_group": "C2/m", "property": "electric field gradients and quadrupole couplings", "method": {"name": "r²SCAN", "program": "our DFT code", "known_error": "In our tests on 74 crystals, 83 quadrupole couplings of various elements lay typically 10% from the measured ones, and within 25% four times in five, though small ones can be far off."}, "notes": ["The gradients are for atoms at rest. Vzz is the tensor's principal value of largest size. A coupling is the size of eQVzz/h, for the isotope's tabulated quadrupole moment Q (Stone, IAEA, INDC(NDS)-0833, 2021).", "The gradient at Ni is less sure than the known error says. In our repeats of gradients over 0.3 × 10²¹ V/m² that passed our other checks, our DFT code's and VASP's sizes differed by over a quarter at 17 of 48 sites of Ni and 12 of 44 of Ir, against 4% of all others."], "caution": "Some of these results are doubtful; see the notes after them.", "values": {"sites": {"La": {"Vzz_1e21_V_per_m2": 5.98, "asymmetry": 0.85, "Vzz_axis": "at 56° to its shortest bond (to Ni)", "isotope": "139La", "quadrupole_coupling_size_MHz": 29.8, "highest_NQR_line_MHz": 5.89}, "Ni": {"Vzz_1e21_V_per_m2": 6.16, "asymmetry": 0.51, "isotope": "61Ni", "quadrupole_coupling_size_MHz": 24.1, "highest_NQR_line_MHz": 12.6}, "Zn": {"Vzz_1e21_V_per_m2": 3.94, "asymmetry": 0.39, "isotope": "67Zn", "quadrupole_coupling_size_MHz": 11.6, "highest_NQR_line_MHz": 3.39}}}, "structure": {"cell": {"a": 10, "b": 4.069, "c": 7.069, "beta": 123.87}, "sites": [["La", "4i", 0.0656, 0, 0.3055], ["Ni", "4i", 0.3584, 0, 0.3188], ["Zn", "4i", 0.2995, 0, 0.9164]], "relaxed_in": "r²SCAN", "starting_structure": "a calculated one from the Alexandria database"}, "ground_state": {"method": "r²SCAN", "program": "our DFT code", "energy_above_hull_meV_per_atom": 0, "magnetic_order": "none"}, "notes_on_the_results": {"notes": ["At Ni and Zn, a coarser mesh of k-points may change the gradient by up to a quarter, or by 0.04 × 10²¹ V/m² where it is small.", "Where the asymmetry is near 1, Vzz's sign and axis say little."]}, "run_times": {"this_property": ["Our DFT code, r²SCAN single point with electric field gradients, 2 runs (6 atoms): 18 s (1,600 k-points) and 58 s (3,360 k-points) on 16 vCPUs."]}}